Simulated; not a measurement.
{"formula": "Fe2Sb", "space_group": "P4/nmm", "property": "Bader charges", "method": {"name": "r²SCAN, with Bader's analysis of the density", "program": "our DFT code", "known_error": "In our tests on over 100 crystals, our DFT code's and VASP's mean charges of an element differed by 0.01 e in the median, and by about 0.3 e at most, in perchlorates, where our DFT code's match a calculation with all the electrons."}, "notes": ["Sites are numbered by element in the order of the structure's list, and are given only where an element's atoms differ by 0.05 e or more.", "A Bader charge is not an oxidation state: in a salt it's usually smaller, and in an alloy it also counts how the atoms share the space.", "Our own script averages the atoms' charges, and gives any maximum of the density on a bond between two like atoms of a non-metal or metalloid to those atoms.", "Electrons between the atoms, as in an electride, count as an atom's unless the density has a maximum there.", "The values leave out spin–orbit coupling.", "The remaining notes are on the crystal's structure and ground state.", "r²SCAN puts the magnetic metals Cr, Fe and Co too low in energy beside many of their compounds, so one that has been made can seem unstable, most of all where that element is among its competing phases.", "r²SCAN can give a metal moments that are too large, or that the real one lacks, and can choose the wrong order."], "values": {"mean_charges_e": {"Fe": 0.16, "Sb": -0.32}, "charges_of_unlike_sites_e": {"Fe1": 0.11, "Fe2": 0.2}, "mean_basin_volumes_Å3": {"Fe": 12.4, "Sb": 24.2}}, "structure": {"origin_choice": 2, "cell": {"a": 4.025, "c": 6.038}, "sites": [["Fe", "2a", 0.75, 0.25, 0], ["Fe", "2c", 0.25, 0.25, 0.2398], ["Sb", "2c", 0.25, 0.25, 0.7025]], "relaxed_in": "r²SCAN", "starting_structure": "a guess, made by putting other elements into a known structure and scaling its cell"}, "ground_state": {"method": "r²SCAN", "program": "our DFT code", "energy_above_hull_meV_per_atom": 42, "magnetic_order": "antiferromagnetic"}, "run_times": {"this_property": ["Our DFT code, r²SCAN single point with Bader charges (12 atoms, 432 k-points, spin-polarised): 40 s on 16 vCPUs (AMD EPYC)."]}}